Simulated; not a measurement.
{"formula": "TaVRu", "space_group": "P4/nmm", "property": "Mössbauer parameters", "of": {"nucleus": "99Ru"}, "method": {"name": "r²SCAN", "program": "dft", "known_error": "In our tests its isomer shifts missed 11 measured ones by 0.06 mm/s on average, of a range of 1.9."}, "notes": ["The parameters are for atoms at rest. Velocities are for the γ ray of 89.4 keV. The coupling is eQVzz, for the excited level's tabulated quadrupole moment Q of +231 mb (Stone, IAEA, INDC(NDS)-0833, 2021).", "The hyperfine field rests on the calculated magnetic order, leaves out its orbital and dipolar parts, which can be as large, and isn't given as a value. In our tests on two oxides, with parallel spins, it was 0.9 and 2.9 times the measured one.", "The isomer shift is against Ru metal, from the density at the nucleus by a straight line that is fitted to the measured shifts of 11 sites. Four of those are complex ions, which we calculated in salts of our own choice. We haven't compared this nucleus's calculated couplings with measured ones.", "Spin–orbit coupling is left out, which can move the gradients at and beside Ta. In our tests it moved some heavy elements' by next to nothing, and Bi's in Bi₂Se₃ by over half.", "The gradients are those of the magnetic state, whose order, uneven filling of the orbitals or slight distortion can give a site a gradient or an asymmetry that the structure's symmetry forbids."], "caution": "The crystal's structure or ground state is in some doubt; see the notes after the results.", "structure": {"origin_choice": 2, "cell": {"a": 3.074, "c": 9.482}, "sites": [["Ta", "2c", 0.25, 0.25, 0.0971], ["V", "2c", 0.25, 0.25, 0.428], ["Ru", "2c", 0.25, 0.25, 0.736]], "relaxed_in": "r²SCAN", "starting_structure": "a calculated one from the Alexandria database"}, "values": {"sites": {"Ru": {"isomer_shift_mm_per_s": 0.04, "quadrupole_coupling_mm_per_s": -0.14, "Vzz_1e21_V_per_m2": -1.79, "asymmetry": 0, "Vzz_axis": "along c (towards a neighbouring V)", "contact_hyperfine_field_T": null}}}, "ground_state": {"method": "r²SCAN", "program": "dft", "energy_above_hull_meV_per_atom": 56, "magnetic_order": "ferromagnetic", "kind_of_order_is_decided_in_this_method": false}, "notes_on_the_results": {"notes": ["At Ru the calculation gives a contact hyperfine field of −0.4 T, counted as positive along the crystal's net spin moment.", "By Löwdin's projections, Ru's d orbitals hold 7.34 electrons, and dxy + dx²−y² − (dxz + dyz)/2 − dz² is +0.05, with z along the axis of Vzz. These counts move charge from anions to cations, so they compare only between sites with like neighbours, and to about 0.03 electron. A positive imbalance makes Vzz more positive, but uneven p orbitals, which aren't counted, often outweigh it.", "The remaining notes are on the crystal's structure and ground state.", "The magnetic order is undecided, since the lowest states are too close to rank with confidence. DFT often gives a metal weak moments that the real one lacks, so this one's may not be real."]}, "run_times": {"this_property": ["r²SCAN single point with electric field gradients, 2 runs (6 atoms, spin-polarised): 37 s (2,048 k-points) and 48 s (4,332 k-points) on 16 vCPUs (Intel Xeon).", "r²SCAN single point (6 atoms, 1,024 k-points, spin-polarised): 97 s on 4 vCPUs (Intel Xeon).", "Together these used 29 vCPU-minutes."]}}